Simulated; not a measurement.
{"formula": "Cs3Rb4KF8", "space_group": "R-3m", "property": "relaxed structure and formation energy", "method": {"name": "r²SCAN", "program": "dft", "known_error": "On oxides and halides in our tests, it missed measured formation enthalpies by 0.07 eV per atom and volumes by 1% on average. Its competing phases and elements may have used any of our builds. Put on one zero, their energies agreed within 0.13 meV per atom in nine of ten, but about one magnetic run in fifty ended in another state."}, "notes": ["A learned potential took the relaxation's first steps, and DFT finished it. No distortion of lower symmetry was looked for, except any that an order of spins or orbitals brings, so the crystal may be unstable against one.", "The hull is built from a list of measured and predicted phases of these elements, in the same method. Most of those were relaxed by a learned potential and then loosely by DFT, which in a few left the potential's cell as it was.", "A label such as Rb1 counts that element's sites, in the structure's order.", "The formation energy is relative to bcc Cs, bcc Rb, bcc K and F₂ molecules.", "Our list of phases has no other structure of this formula, so none was compared.", "The gap of a halide in r²SCAN is typically 25 to 35% too narrow, by our tests."], "caution": "Some of these results are doubtful; see the notes after them.", "structure": {"cell": {"a": 8.138, "c": 19.907}, "sites": [["Cs", "9d", 0.5, 0, 0.5], ["Rb", "3a", 0, 0, 0], ["Rb", "9e", 0.5, 0, 0], ["K", "3b", 0, 0, 0.5], ["F", "6c", 0, 0, 0.2561], ["F", "18h", 0.1599, 0.8401, 0.5854]], "relaxed_in": "r²SCAN", "before_relaxation": {"source": "a calculated one from the Alexandria database", "space_group": "R-3m", "cell": {"a": 8.263, "c": 20.233}, "sites": [["Cs", "9d", 0.5, 0, 0.5], ["Rb", "3a", 0, 0, 0], ["Rb", "9e", 0.5, 0, 0], ["K", "3b", 0, 0, 0.5], ["F", "6c", 0, 0, 0.2552], ["F", "18h", 0.1608, 0.8392, 0.5852]]}}, "values": {"formation_energy_eV_per_atom": -2.855, "energy_above_hull_meV_per_atom": 17, "cohesive_energy_eV_per_atom": 3.66, "band_gap_eV": 6.17, "density_g_per_cm3": 4.07, "volume_Å3_per_atom": 23.79, "magnetic_order": "none", "dimensions_of_bonding": 3, "is_polar": false, "nearest_neighbours_Å": {"Rb–F": 2.81, "K–F": 2.82, "Cs–F": 2.94}, "neighbours": {"Cs": "6 F (4 at 2.94 and 2 at 2.95 Å) [CsF₆ octahedron]", "Rb1": "6 F at 2.93 Å [RbF₆ octahedron]", "Rb2": "6 F at 2.81 Å [RbF₆ octahedron]", "K": "6 F at 2.82 Å [KF₆ octahedron]", "F1": "3 Rb at 2.81 Å and 3 Cs at 2.95 Å", "F2": "3 Rb (2 at 2.81 and 1 at 2.93 Å), 1 K at 2.82 Å and 2 Cs at 2.94 Å"}, "lowest_mixture_of_other_formulas": [{"formula": "RbF", "space_group": "Fm-3m", "share_of_atoms": 0.5, "formation_energy_eV_per_atom": -2.87, "structure_is_from": "the Materials Project"}, {"formula": "CsF", "space_group": "Fm-3m", "share_of_atoms": 0.375, "formation_energy_eV_per_atom": -2.856, "structure_is_from": "the Materials Project"}, {"formula": "KF", "space_group": "Fm-3m", "share_of_atoms": 0.125, "formation_energy_eV_per_atom": -2.929, "structure_is_from": "the Materials Project"}], "energy_above_that_mixture_meV_per_atom": 17}, "notes_on_the_results": {"notes": ["No moments survive from a start with parallel spins.", "Whether the band gap is direct is left open, since the calculated cell is nearly 4 copies of a smaller one, whose bands it folds together."]}, "run_times": {"relaxation_and_ground_state": ["The learned potential PET-MAD, first guess at the structure, which DFT may not use (16 atoms): 11 s on 4 vCPUs (AMD EPYC).", "r²SCAN single point, 2 runs (16 atoms): 13 s (5×5×5 k-mesh) and 16 s (3×3×3 k-mesh, spin-polarised) on 4 vCPUs (Intel Xeon).", "r²SCAN relaxation (16 atoms, 3×3×3 k-mesh, 4 steps): 7 s on 4 vCPUs (AMD EPYC).", "r²SCAN single point with band energies (16 atoms, 3×3×3 k-mesh, bands at 35 k-points): 9 s on 16 vCPUs (Intel Xeon).", "r²SCAN single point with band energies (16 atoms, 3×3×3 k-mesh, bands at 3 k-points): 9 s on 4 vCPUs (Intel Xeon).", "Together these used 6.1 vCPU-minutes."]}}